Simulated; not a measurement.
{"material": "amorphous SiO₂/largely crystalline HfO₂ with an oxide layer of 50% Al and 50% Hg", "family": "dipole layers between amorphous silica and largely crystalline hafnia", "design": {"dopant": "Hg", "codopant": "Al", "share": 50}, "added_cations_1e14_per_cm2": {"Al": 3.63, "Hg": 3.63}, "method": "Learned potentials made this structure. NEP89 quenched the two films, and PET-MAD relaxed them, and then, with every mass set to 25 u, melted the middle of the stack at 5000 K, held it at 3200 K for 4.5 ps, cooled it to 1400 K in 9 ps and then to 100 K, and relaxed it. r²SCAN at 500 eV (PAW, Γ point, dipole correction) then relaxed it for up to 12 steps, towards 0.12 eV/Å. Atoms tagged 0 stayed where the potentials put them, and those tagged 2 moved as one body. The undoped stacks' and crystalline oxides' values were calculated beforehand in the DFT code, with the same PAW files. A threshold shift is the vacuum step of a blank, which is the same stack with a layer of HfO₂, less this stack's.", "check_against_measurements": "This method missed its check: for six elements, differences between mean shifts were 0.32 V off, where 0.25 was allowed and predicting no change gives 0.44. That supports a large change's direction, and not its size. The other quantities are unchecked. Measured with Al alone, in other stacks: +40 mV for each 10¹⁴/cm² (Suarez-Segovia et al., IEEE Electron Device Letters), and +0.12 V for 0.56 nm of its oxide (Zheng et al., IEEE Transactions on Electron Devices, 2022). No measured shift was compared for Hg.", "limits": "There is no silicon channel, gate metal or fixed charge, and the layer was put at the interface by hand. The potentials have no explicit long-range electrostatics. PET-MAD's energies favour large dipoles more than r²SCAN's do, so it probably exaggerates differences between layers. The slab's free faces can set its gap. The melt's height is fixed by an assumed volume for each oxide, which the added thickness mostly repeats.", "note": "This is one small glass. Its step scatters from glass to glass by 0.6 to 1.2 V, depending on the layer, so only the mean of many is a prediction. A state's shares are as the DFT code divides it among the atoms, and another division would give other shares.", "zero_of_the_shifts": "The blank only adds HfO₂ to HfO₂, which should shift nothing, yet its vacuum step lies 0.26 ± 0.05 V from that of the stack with no layer, for an unknown cause. So the zero of these shifts is unsure by about that much, and those from the blank were mostly more negative than the measured ones.", "threshold_shift_of_all_cells_V": {"mean": -0.323, "standard_error": 0.075, "cells": 103, "mean_from_the_stack_with_no_layer": -0.052}, "r2SCAN": {"vacuum_step_hafnia_less_silica_eV": -1.567, "slab_gap_eV": 1.238, "highest_filled_state_shares": {"O": 0.92, "Si": 0.01, "Hf": 0.01, "Al": 0.04, "Hg": 0.02}, "lowest_empty_state_shares": {"O": 0.49, "Si": 0.01, "Hf": 0.03, "Al": 0.01, "Hg": 0.46}, "threshold_shift_V": 0.215, "largest_force_left_eV_per_angstrom": 0.917, "dopants": {"Al": {"effective_coordination_number": 3.95, "oxygen_bond_angstrom": 1.775, "share_of_its_oxygens_on_Si": 0.21, "share_of_its_oxygens_on_Hf": 0.64}, "Hg": {"effective_coordination_number": 3.06, "oxygen_bond_angstrom": 2.187, "share_of_its_oxygens_on_Si": 0.38, "share_of_its_oxygens_on_Hf": 0.54}}, "Si_O_Si_bridges": 46, "oxygens_on_one_Si": 5, "O_O_bonds": 0}, "structure_from_the_learned_potentials": {"cell_angstrom": [10.5, 10.5, 29.0], "elements": "O O O O Si O O Si O Si O Si O O O O O Si Si O O Si Si Si O Si O O O Si O O O Si Si O O O Si O Si O O Si O Si O O Si O O O O O Si O O O O O O Si O Si Si O O O Si O O Si O O Hf O O O O O Hf O Hf Hf O O O Hf Hf O Hf Hf O O Hf Hf O O O O O O O O O Hf O O Hf Hf O O O O O O O Hf O O O Hf Hf Hf O Hf Hf O O O Hf O O O Hf O O O Hf O Hf O Hf O Al O Al O O O O O Hg Hg Hg O O O Hg Al Al O", "tags": "111010101100111010101010011111110101000001110000000000011001110011110001112212122212112122222111111122121221212212112121112111222212211221112122111111111111111111", "positions_angstrom": [[2.624, 5.797, 11.894], [7.798, 8.105, 10.048], [9.706, 1.102, 11.908], [5.884, 2.443, 5.73], [0.437, 0.47, 10.987], [0.564, 1.267, 5.645], [7.046, 1.808, 12.187], [8.22, 1.629, 8.53], [8.918, 5.872, 9.538], [2.873, 6.16, 10.35], [4.979, 0.571, 7.496], [3.121, 4.092, 7.913], [6.342, 7.91, 12.765], [0.523, 9.577, 10.068], [0.783, 7.218, 13.473], [8.508, 2.124, 5.491], [9.121, 8.6, 12.524], [9.2, 8.319, 6.107], [1.552, 8.588, 9.231], [8.0, 7.351, 5.501], [5.651, 0.915, 10.054], [5.835, 0.018, 8.749], [7.66, 8.164, 11.774], [1.862, 1.843, 9.007], [3.276, 1.653, 5.861], [4.303, 8.092, 9.144], [8.397, 2.044, 9.996], [3.11, 4.927, 9.321], [0.088, 5.399, 11.74], [1.249, 5.808, 12.794], [8.703, 3.837, 11.664], [1.612, 7.103, 9.901], [7.012, 6.582, 7.778], [9.039, 5.407, 11.139], [3.934, 6.487, 6.4], [3.085, 9.148, 9.384], [9.583, 1.3, 7.727], [5.411, 6.386, 5.706], [4.66, 1.943, 6.68], [0.157, 7.94, 5.458], [6.974, 6.236, 6.177], [9.158, 7.523, 15.03], [3.07, 1.842, 10.136], [8.478, 2.233, 11.564], [1.915, 0.639, 7.916], [9.534, 1.0, 6.124], [1.792, 3.168, 8.045], [2.84, 7.321, 5.541], [8.152, 7.243, 8.739], [7.395, 0.229, 8.342], [2.162, 9.77, 5.655], [4.149, 7.168, 7.842], [7.429, 4.682, 5.859], [3.195, 5.057, 6.625], [1.643, 8.293, 6.038], [4.55, 0.704, 12.222], [4.258, 7.037, 10.365], [9.048, 9.944, 5.856], [7.467, 2.858, 7.772], [8.071, 6.41, 11.923], [2.876, 2.658, 12.751], [6.096, 0.592, 11.606], [4.41, 3.12, 7.769], [1.981, 0.748, 6.27], [3.158, 1.391, 11.736], [0.559, 1.686, 9.915], [5.613, 8.954, 8.943], [1.796, 0.455, 11.92], [7.337, 3.072, 6.164], [9.196, 7.953, 7.71], [1.437, 8.235, 7.635], [10.009, 8.245, 13.837], [1.629, 1.484, 15.528], [5.787, 9.834, 18.208], [2.096, 0.504, 23.114], [0.344, 6.902, 23.538], [4.506, 7.753, 17.131], [2.1, 9.75, 21.53], [9.331, 9.524, 17.237], [5.597, 9.758, 21.526], [9.096, 0.505, 23.112], [5.597, 7.231, 21.727], [0.03, 0.458, 16.043], [5.596, 0.508, 23.11], [9.633, 1.944, 14.683], [7.022, 2.659, 15.493], [5.596, 1.981, 21.72], [5.504, 9.367, 16.276], [7.348, 8.344, 22.01], [7.347, 4.462, 23.483], [5.596, 5.757, 23.115], [0.348, 3.09, 22.012], [3.848, 4.461, 23.487], [3.83, 5.384, 18.827], [5.496, 7.832, 18.981], [7.752, 5.777, 17.359], [10.453, 0.648, 19.48], [4.004, 3.105, 19.995], [8.752, 4.317, 18.582], [1.757, 4.737, 13.964], [0.347, 4.46, 23.483], [9.097, 7.226, 21.717], [7.795, 0.604, 19.3], [7.35, 6.904, 23.537], [7.331, 8.463, 19.924], [7.348, 3.094, 22.009], [2.097, 7.223, 21.724], [0.375, 8.62, 19.883], [3.846, 8.342, 22.014], [9.083, 2.237, 19.124], [7.347, 9.712, 23.485], [0.345, 9.71, 23.481], [6.522, 6.029, 19.159], [2.097, 1.973, 21.722], [7.188, 9.78, 15.415], [4.214, 0.188, 15.886], [3.845, 6.903, 23.542], [5.483, 4.304, 19.097], [9.098, 1.976, 21.722], [9.064, 6.933, 18.488], [1.054, 5.763, 19.096], [2.264, 4.188, 19.328], [3.846, 3.094, 22.012], [5.626, 1.062, 19.311], [6.058, 4.632, 17.11], [1.723, 10.176, 19.403], [2.096, 5.754, 23.115], [5.596, 4.509, 21.528], [3.846, 1.653, 23.538], [3.848, 9.712, 23.487], [3.058, 1.462, 16.945], [7.346, 1.655, 23.535], [9.094, 9.754, 21.527], [2.096, 2.99, 17.854], [9.02, 9.396, 19.25], [9.098, 4.503, 21.526], [0.347, 1.651, 23.541], [7.03, 2.888, 19.863], [9.759, 5.559, 19.71], [3.879, 8.332, 19.935], [9.096, 5.756, 23.109], [0.229, 3.361, 19.964], [0.348, 8.34, 22.009], [2.099, 4.502, 21.531], [3.38, 3.784, 14.105], [5.258, 2.284, 17.788], [8.668, 2.935, 15.781], [3.85, 2.973, 15.626], [4.928, 4.536, 14.085], [0.046, 9.607, 14.565], [3.533, 0.622, 19.071], [1.568, 10.368, 17.42], [2.64, 6.791, 16.874], [0.404, 5.697, 16.208], [5.756, 6.137, 13.327], [9.371, 1.967, 17.18], [7.015, 9.803, 11.623], [7.064, 7.611, 16.877], [0.789, 2.472, 13.589], [5.557, 3.23, 16.104], [8.296, 8.633, 16.082], [8.968, 4.715, 15.99]]}, "structure_after_r2SCAN": {"cell_angstrom": [10.5, 10.5, 29.0], "elements": "O O O O Si O O Si O Si O Si O O O O O Si Si O O Si Si Si O Si O O O Si O O O Si Si O O O Si O Si O O Si O Si O O Si O O O O O Si O O O O O O Si O Si Si O O O Si O O Si O O Hf O O O O O Hf O Hf Hf O O O Hf Hf O Hf Hf O O Hf Hf O O O O O O O O O Hf O O Hf Hf O O O O O O O Hf O O O Hf Hf Hf O Hf Hf O O O Hf O O O Hf O O O Hf O Hf O Hf O Al O Al O O O O O Hg Hg Hg O O O Hg Al Al O", "tags": "111010101100111010101010011111110101000001110000000000011001110011110001112212122212112122222111111122121221212212112121112111222212211221112122111111111111111111", "positions_angstrom": [[2.54, 5.768, 11.897], [7.674, 8.073, 10.024], [9.614, 0.973, 11.801], [5.884, 2.443, 5.73], [0.395, 0.426, 10.916], [0.564, 1.267, 5.645], [6.986, 1.775, 12.164], [8.22, 1.629, 8.53], [8.896, 5.873, 9.531], [2.862, 6.144, 10.336], [4.979, 0.571, 7.496], [3.121, 4.092, 7.913], [6.186, 7.83, 12.778], [0.481, 9.534, 10.032], [0.739, 7.419, 13.332], [8.508, 2.124, 5.491], [8.955, 8.509, 12.334], [9.2, 8.319, 6.107], [1.542, 8.566, 9.218], [8.0, 7.351, 5.501], [5.594, 0.918, 10.047], [5.835, 0.018, 8.749], [7.445, 8.107, 11.701], [1.862, 1.843, 9.007], [3.276, 1.653, 5.861], [4.289, 8.087, 9.145], [8.354, 2.092, 9.986], [3.113, 4.904, 9.341], [-0.058, 5.506, 11.747], [1.128, 5.979, 12.691], [8.705, 3.792, 11.688], [1.595, 7.08, 9.909], [7.012, 6.582, 7.778], [8.906, 5.377, 11.113], [3.934, 6.487, 6.4], [3.062, 9.13, 9.412], [9.583, 1.3, 7.727], [5.411, 6.386, 5.706], [4.66, 1.943, 6.68], [0.157, 7.94, 5.458], [6.974, 6.236, 6.177], [9.059, 7.49, 14.829], [3.065, 1.856, 10.112], [8.424, 2.179, 11.56], [1.915, 0.639, 7.916], [9.534, 1.0, 6.124], [1.792, 3.168, 8.045], [2.84, 7.321, 5.541], [8.152, 7.243, 8.739], [7.395, 0.229, 8.342], [2.162, 9.77, 5.655], [4.149, 7.168, 7.842], [7.429, 4.682, 5.859], [3.195, 5.057, 6.625], [1.643, 8.293, 6.038], [4.459, 0.832, 12.243], [4.233, 7.027, 10.378], [9.048, 9.944, 5.856], [7.467, 2.858, 7.772], [7.84, 6.309, 11.854], [2.611, 2.79, 12.579], [5.992, 0.595, 11.601], [4.41, 3.12, 7.769], [1.981, 0.748, 6.27], [3.06, 1.434, 11.697], [0.548, 1.685, 9.906], [5.584, 8.963, 8.948], [1.749, 0.439, 11.867], [7.337, 3.072, 6.164], [9.196, 7.953, 7.71], [1.437, 8.235, 7.635], [9.859, 8.302, 13.628], [1.268, 1.442, 15.159], [5.352, 9.825, 17.682], [1.586, 0.537, 22.601], [-0.166, 6.936, 23.025], [4.005, 7.741, 16.762], [1.59, 9.784, 21.017], [8.907, 9.539, 16.84], [5.087, 9.791, 21.013], [8.585, 0.539, 22.599], [5.087, 7.264, 21.214], [-0.346, 0.535, 15.75], [5.086, 0.541, 22.597], [9.295, 2.075, 14.255], [6.53, 2.531, 15.032], [5.086, 2.014, 21.207], [5.127, 9.28, 15.732], [6.838, 8.378, 21.497], [6.837, 4.496, 22.97], [5.086, 5.791, 22.602], [-0.162, 3.124, 21.499], [3.338, 4.495, 22.974], [3.223, 5.128, 18.127], [5.041, 7.964, 18.589], [7.218, 5.784, 16.926], [9.987, 0.717, 18.982], [3.494, 3.068, 19.492], [8.231, 4.366, 18.171], [1.501, 5.001, 14.022], [-0.164, 4.494, 22.97], [8.587, 7.259, 21.204], [7.324, 0.632, 18.82], [6.84, 6.938, 23.024], [6.873, 8.496, 19.43], [6.837, 3.128, 21.496], [1.586, 7.257, 21.211], [-0.071, 8.618, 19.369], [3.335, 8.376, 21.501], [8.552, 2.242, 18.657], [6.837, 9.746, 22.972], [-0.165, 9.743, 22.968], [5.907, 6.092, 18.646], [1.587, 2.007, 21.209], [6.86, 9.798, 15.02], [3.826, 0.084, 15.306], [3.334, 6.937, 23.029], [4.972, 4.29, 18.629], [8.588, 2.01, 21.209], [8.608, 6.913, 18.04], [0.595, 5.643, 18.018], [1.768, 3.933, 18.775], [3.336, 3.127, 21.499], [5.168, 1.046, 18.832], [5.639, 4.569, 16.698], [1.288, 10.256, 18.94], [1.586, 5.787, 22.602], [5.086, 4.542, 21.015], [3.336, 1.687, 23.025], [3.338, 9.745, 22.974], [2.767, 1.276, 16.466], [6.835, 1.688, 23.022], [8.584, 9.787, 21.014], [1.514, 2.524, 17.581], [8.568, 9.446, 18.806], [8.587, 4.536, 21.013], [-0.164, 1.685, 23.028], [6.52, 2.92, 19.353], [9.366, 5.539, 19.159], [3.274, 8.287, 19.395], [8.586, 5.79, 22.596], [-0.259, 3.512, 19.425], [-0.163, 8.373, 21.496], [1.589, 4.536, 21.018], [3.027, 3.894, 13.93], [4.809, 2.215, 17.304], [8.145, 2.893, 15.288], [3.351, 2.972, 15.38], [4.652, 4.476, 14.084], [-0.294, 9.713, 14.299], [3.14, 0.545, 18.633], [1.194, 10.19, 16.964], [2.044, 7.194, 17.429], [-0.132, 5.528, 15.534], [5.635, 6.048, 13.35], [8.854, 2.015, 16.732], [6.796, 9.739, 11.623], [6.63, 7.576, 16.309], [0.545, 2.511, 13.263], [5.12, 3.299, 15.563], [7.946, 8.629, 15.669], [8.346, 4.69, 15.524]]}, "run_times": ["melt and quench of 2 cells with the learned potential PET-MAD, 64 runs (162 atoms): 2,296 to 6,358 s each on 4 vCPUs (AMD EPYC, Intel Xeon).", "r²SCAN relaxation, 126 runs (162 atoms): 115 to 1,462 s each on 16 vCPUs (AMD EPYC, Intel Xeon).", "HSE06 single point, 4 runs (162 atoms): 617 to 666 s each on 16 vCPUs (AMD EPYC)."]}